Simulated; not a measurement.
{"formula": "K8H3Cl4F", "space_group": "R-3m", "property": "effective masses", "method": {"name": "r²SCAN+rVV10 without spin–orbit coupling or phonons, as the bare bands' conductivity masses, averaged over each edge's carriers at 300 K", "program": "The DFT code and BoltzTraP2 26.3.1", "known_error": "We have no test on bands as narrow as its holes', whose masses depend strongly on the functional, and whose real carriers often hop as small polarons, while in our tests the electrons' masses of 12 semiconductors were 8% off HSE06's."}, "notes": ["A carrier's mass is the harmonic mean over directions.", "The distance to the next band is the least at one k-point, among the states within 0.1 eV of the edge.", "A density-of-states mass gives the effective density of states at 300 K, and can lie under the conductivity mass where a band isn't parabolic.", "Values are capped at 50 mₑ. A heavier mass is only rough, and the interpolation's noise can make it far too light.", "The calculated cell is nearly 4 copies of a smaller one. That folds the bands, so the next band can be the same one, brought from another wavevector.", "The remaining notes are on the crystal's structure and ground state.", "The gap in r²SCAN+rVV10 is typically 20 to 30% too narrow, by our tests."], "values": {"electron_mass_mₑ": 0.63, "electron_masses_by_direction_mₑ": {"in the ab plane": 0.65, "along c": 0.6}, "electron_density_of_states_mass_mₑ": 0.61, "effective_density_of_conduction_states_at_300_K_per_cm3": 1.2e+19, "distance_to_the_next_conduction_band_eV": 0.19, "hole_mass_mₑ": 23, "hole_masses_by_direction_mₑ": {"in the ab plane": 17, "along c": "over 50"}, "hole_density_of_states_mass_mₑ": 18, "effective_density_of_valence_states_at_300_K_per_cm3": 2e+21, "distance_to_the_next_valence_band_eV": 0.0}, "structure": {"cell": {"a": 8.317, "c": 20.563}, "sites": [["K", "6c", 0, 0, 0.2414], ["K", "18h", 0.1632, 0.8368, 0.5733], ["H", "9d", 0.5, 0, 0.5], ["Cl", "3a", 0, 0, 0], ["Cl", "9e", 0.5, 0, 0], ["F", "3b", 0, 0, 0.5]], "relaxed_in": "r²SCAN+rVV10", "starting_structure": "a calculated one from the Alexandria database"}, "ground_state": {"method": "r²SCAN+rVV10", "program": "dft", "energy_above_hull_meV_per_atom": 23, "magnetic_order": "none"}, "notes_on_the_results": {"notes": ["Holes: 17.0 mₑ in the ab plane and 66 along c, with a harmonic mean of 22.5. Their density-of-states mass, with all bands and valleys, is 18.4 mₑ. Two bands meet at the edge, to within 5 meV."]}, "run_times": {"this_property": ["r²SCAN+rVV10 single point with band energies, 5 runs (16 atoms, 3×3×3 k-mesh): from 6 s (bands at 19 k-points) to 17 s (bands at 320 k-points) on 16 vCPUs (Intel Xeon), summing to 61 s.", "BoltzTraP2, band interpolation and Boltzmann transport (16 atoms, 5 bands, 183 irreducible k-points): 5 s on 4 vCPUs (Intel Xeon).", "Together these used 17 vCPU-minutes."]}}